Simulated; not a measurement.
{"property": "adsorption energy", "adsorbate": "MeNH2", "adsorbate_name": "methylamine", "adsorbate_formula": "CH5N", "surface": "bare CoSi₂(111), ending in a Si–Co–Si trilayer", "series": ["Adsorption of ammonia and the methylamines on bare CoSi₂(111), ending in a Si–Co–Si trilayer, changing the number of methyl groups", "Adsorption of ammonia and the primary amines, RNH2, on bare CoSi₂(111), ending in a Si–Co–Si trilayer, changing the group R", "Adsorption of MeNH2 on bare silicides and aluminides, changing the compound"], "definition": "The energy of the slab with one adsorbate, less those of the relaxed clean slab and the free adsorbate, so that a negative one means binding. It has no zero-point, thermal or spin–orbit term.", "method": "Plane-wave PAW DFT, with a dipole correction and Gaussian smearing of 0.2 eV, extrapolated to none. r²SCAN+rVV10 relaxed the slabs at a cutoff of 570 eV with a shifted 3×3 mesh. rev-vdW-DF2, vdW-DF2 and RPBE each relaxed the lowest structure and its references again, with no search of its own (so a looser form may be lower in it) and with the slab scaled to its own lattice, at 510 eV (570 for vdW-DF2). The free adsorbate is in a box, at Γ with 0.01 eV of smearing. The DFT code's cutoffs are the middle of a smooth edge, and its single points have its search for lower electronic states. The slab's runs have no spin.", "slab": "The slab was cut from the bulk crystal, with 3 Si–Co–Si trilayers. The lowest is held at the bulk's places. Its cell has 54 Si and 27 Co, and one adsorbate on one side, which is 0.91 per nm².", "search": "The learned potential PET-MAD with D3 and another learned potential proposed poses from 240 starts and 48 further moves. DFT took a few steps in 7 trials, and went on to relax 2. The search was for the whole molecule, and didn't look for its reactions, whose products may lie much lower. Starts were put in contact, so a barrier may lie between the gas and a structure here.", "known_errors": "This sort of face wasn't checked against measurements. On others r²SCAN+rVV10 mostly bound small adsorbates too strongly, with mean errors of 23% for atoms, radicals and CO on bare metals, 31% for other molecules there and 41% on bare conducting compounds. Against the RPA on its own structures, on Cu, Ru, Mo and TiN, r²SCAN+rVV10 bound molecules more strongly by 0.42 eV on average (44%, in 38 cases), and atoms and radicals by 0.45 eV (12%, in 17). rev-vdW-DF2 did so by 21% and 13%. In 70 random cases, two searches that were at least as thorough as this one differed by over 0.05 eV in five (by up to 1.2 eV, or about 50%), and in a sixth only one of them found a minimum with the molecule whole. So a lower structure is missed in a few per cent or more. In 25 cases, 1.3 to 2 times the area moved the energy by 0.02 eV on average (1%), and 0.19 at most. On ten metallic faces two more held layers moved CO's and O's energies by 0.06 eV on average (2%), and by 0.13 at most.", "adsorption_energy_eV": {"r²SCAN+rVV10": -1.48, "rev-vdW-DF2": -1.26, "vdW-DF2": -0.8, "RPBE": -0.72}, "agreement": "The 4 functionals agree on the sign. They span 0.76 eV, or 51% of r²SCAN+rVV10's value.", "log10_of_the_desorption_rate_per_s": {"about": "Only an estimate, which takes the binding energy for the barrier. Its prefactor of 1e15 per second is assumed, and could be off by two or three powers of ten. Each 0.1 eV of error in the energy is about another, and r²SCAN+rVV10 mostly binds too strongly, so the true rate is probably higher, and may lie outside the range. A reaction may come first.", "150 °C": {"r²SCAN+rVV10": -3, "range_over_the_functionals": [-3, 6]}, "300 °C": {"r²SCAN+rVV10": 2, "range_over_the_functionals": [2, 9]}}, "in_r²SCAN+rVV10": {"geometry": {"about": "A bond here is a distance within 0.4 Å of the sum of two covalent radii, or 0.3 Å with H.", "binding": "Its N is bonded to 1 Si of the surface.", "bonds_to_the_surface": {"adsorbate N (which had bonds to 1 C and 2 H) to surface Si": {"ang": [1.94], "bond_index_ICOBI": [0.54]}}, "height_of_its_lowest_N_over_the_outermost_Si_ang": 1.85, "its_most_changed_bonds_free_and_adsorbed_ang": {"C–N": [[1.462, 1.486]], "C–H": [[1.098, 1.088], [1.09, 1.088], [1.09, 1.089]], "N–H": [[1.012, 1.022], [1.012, 1.022]]}, "angles_free_and_adsorbed_deg": {"at its bonded N": [[106.2, 110.2, 110.2], [106.1, 110.9, 111.0]]}, "largest_move_in_the_slab_but_for_H_ang": {"Co": 0.12}, "shortest_distance_to_its_periodic_images_ang": 8.36}, "parts_of_the_energy_eV": {"straining_the_slab": 0.06, "straining_the_adsorbate": 0.04, "joining_the_two_in_those_shapes": -1.58}, "rVV10's_term_within_the_whole_eV": -0.24, "bader_charges_e": {"net_on_the_adsorbate's_atoms": 0.0, "at_its_closest_bonds_before_and_after": {"adsorbate N (which had bonds to 1 C and 2 H)": [-1.03, -1.29], "surface Si": [0.41, 0.85]}}, "dipole_of_the_free_adsorbate_debye": 1.31, "work_function_clean_and_covered_eV": [5.33, 4.14], "structure": {"about": "In Å, from the slab's nearest atom, with z along the outward normal.", "cell_ang": [[11.259, 0.0, 0.0], [-5.629, 9.75, 0.0], [0.0, 0.0, 25.0]], "adsorbate": ["C 0.81 -0.48 2.79", "N -0.23 0.13 1.92", "H 0.86 -1.54 2.56", "H 1.77 -0.02 2.54", "H 0.57 -0.32 3.84", "H -1.15 -0.28 2.11", "H -0.33 1.13 2.11"], "nearest_atoms_of_the_slab": ["Si 0.00 0.00 0.00", "Si 3.75 0.01 0.07", "Si 1.87 -3.25 0.07", "Co -1.89 1.09 -0.68", "Si -3.75 0.02 0.07", "Si -1.89 3.24 0.07", "Co 1.89 1.08 -0.63", "Co 0.01 -2.18 -0.63", "Si 0.01 2.18 -1.34", "Si -1.88 -1.10 -1.34", "Si 1.89 3.23 0.09", "Si -1.85 -3.25 0.09"]}}, "as_the_other_functionals_relaxed_it": {"rev-vdW-DF2": {"lattice_longer_by_percent": 0.8, "bond_from_its_N_to_Si_ang": 1.97}, "vdW-DF2": {"lattice_longer_by_percent": 3.1, "bond_from_its_N_to_Si_ang": 2.05}, "RPBE": {"lattice_longer_by_percent": 1.6, "bond_from_its_N_to_Si_ang": 2.02}}, "orbital_levels_from_the_vacuum_eV": {"about": "An empty level within 1.2 eV of the vacuum is left out.", "r²SCAN+rVV10": {"free_adsorbate": {"highest_filled": -5.67}}}, "runs_below": "They are those on the slab with its adsorbate, and any that ran out of memory. The references' had like inputs, and are left out with their warnings. The first steps were stopped after six on purpose, which the DFT code can call a failure.", "run_times": ["relaxations with a learned potential, and not DFT (88 atoms): 22 s on one shared H100.", "search for poses with the learned potential PET-MAD-S 1.6.0 and D3 (88 atoms): 1,182 s on 16 vCPUs (Intel Xeon).", "r²SCAN+rVV10 first steps from several poses in the DFT code, 2 runs (88 atoms): 938 to 1,534 s each on 8 vCPUs (AMD EPYC, Intel Xeon).", "r²SCAN+rVV10 relaxation (88 atoms): 317 s on 8 vCPUs (AMD EPYC).", "r²SCAN+rVV10 single point (88 atoms): 498 s on 8 vCPUs (AMD EPYC).", "rev-vdW-DF2 relaxation (88 atoms): 309 s on 8 vCPUs (AMD EPYC).", "rev-vdW-DF2 single point (88 atoms): 242 s on 8 vCPUs (Intel Xeon).", "vdW-DF2 relaxation (88 atoms): 627 s on 8 vCPUs (AMD EPYC).", "vdW-DF2 single point (88 atoms): 72 s on 8 vCPUs (AMD EPYC).", "RPBE relaxation (88 atoms): 142 s on 8 vCPUs (AMD EPYC).", "RPBE single point (88 atoms): 228 s on 8 vCPUs (Intel Xeon)."]}